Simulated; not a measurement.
{"formula": "CoPt3", "space_group": "Pm-3m", "property": "phonon spectrum", "method": {"name": "harmonic phonons by finite displacements in r²SCAN", "program": "The DFT code for the forces and phonopy 4.13 for the interpolation, with our own scripts for the force constants and sums", "known_error": "In our tests on crystals that r²SCAN makes magnetic metals, the highest optical frequency at Γ, without any longitudinal shift, was typically 4% from the measured one and at worst 19% (12 crystals), but it gave a stable ferromagnet (hcp Co) a large imaginary mode in two programs."}, "notes": ["The force constants are from frozen waves at 4 distinct wavevectors, on a superlattice that is at least 7 Å across.", "The electrons are smeared by 0.15 eV, which weakens any anomaly that comes from the Fermi surface.", "On a superlattice under 10 Å across the displacements may be off by 5% or more, since it has few of the long waves on which they rest.", "The sums over the modes are given whether or not the crystal survives to each temperature, and leave out anharmonicity, thermal expansion, the electrons' part and the spins' part.", "The k-points can move a metal's low modes far: in our tests a denser mesh raised one by half in one metal, and made a large imaginary one real in another.", "An instability that the Fermi surface causes between the calculated wavevectors could be missed, as could a weak one to a uniform strain.", "The Debye temperature is that of a Debye spectrum with the same mean frequency, and can lie far from the usual one, which rests on the sound waves.", "The dispersion's lines are in the reciprocal axes of the conventional cell, and run from Γ up to the wave that doubles the primitive cell. A point with * is interpolated, which is least sure for the lowest branches, and can make a real mode imaginary. On a superlattice under 10 Å across, a low mode with * can be off by half or more, as one was in our test of HfVGe.", "The values leave out spin–orbit coupling.", "The remaining notes are on the crystal's structure and ground state.", "r²SCAN can give a metal moments that are too large, or that the real one lacks, and can choose the wrong order."], "caution": "The crystal's structure or ground state is in some doubt; see the notes after the results.", "structure": {"cell": {"a": 3.871}, "sites": [["Co", "1a", 0, 0, 0], ["Pt", "3c", 0, 0.5, 0.5]], "relaxed_in": "r²SCAN", "starting_structure": "a measured one from the Crystallography Open Database"}, "values": {"has_imaginary_modes": false, "highest_frequency_cm-1": 221, "optical_frequencies_at_gamma_cm-1": [114, 114, 114, 159, 159, 159, 198, 198, 198], "frequencies_at_zone_boundary_cm-1": {"R": [68, 68, 68, 117, 117, 118, 118, 118, 192, 192, 192, 221], "M": [71, 106, 106, 108, 108, 116, 143, 161, 180, 189, 189, 195], "X": [78, 78, 97, 97, 112, 133, 159, 176, 176, 176, 176, 200]}, "dispersion_cm-1": {"(ζ, 0, 0)": {"ζ = 0": [0, 0, 0, 114, 114, 114, 159, 159, 159, 198, 198, 198], "ζ = 1/8*": [24, 24, 45, 113, 113, 113, 161, 161, 163, 196, 196, 197], "ζ = 1/4*": [47, 47, 85, 110, 110, 113, 164, 164, 168, 191, 191, 195], "ζ = 3/8*": [67, 67, 104, 104, 112, 117, 166, 169, 169, 184, 184, 197], "ζ = 1/2": [78, 78, 97, 97, 112, 133, 159, 176, 176, 176, 176, 200]}, "(ζ, ζ, 0)": {"ζ = 0": [0, 0, 0, 114, 114, 114, 159, 159, 159, 198, 198, 198], "ζ = 1/8*": [34, 34, 62, 109, 113, 116, 161, 161, 166, 194, 195, 197], "ζ = 1/4*": [61, 65, 99, 105, 110, 127, 152, 164, 179, 184, 192, 193], "ζ = 3/8*": [74, 91, 96, 107, 110, 132, 152, 155, 179, 187, 191, 193], "ζ = 1/2": [71, 106, 106, 108, 108, 116, 143, 161, 180, 189, 189, 195]}, "(ζ, ζ, ζ)": {"ζ = 0": [0, 0, 0, 114, 114, 114, 159, 159, 159, 198, 198, 198], "ζ = 1/8*": [40, 40, 76, 106, 116, 116, 161, 161, 168, 193, 193, 196], "ζ = 1/4*": [66, 66, 88, 120, 120, 129, 148, 148, 176, 190, 190, 199], "ζ = 3/8*": [73, 73, 73, 121, 121, 126, 126, 131, 186, 191, 191, 213], "ζ = 1/2": [68, 68, 68, 117, 117, 118, 118, 118, 192, 192, 192, 221]}}, "density_of_states": {"bin_width_cm-1": 20, "percent_of_modes": [0, 1, 2, 12, 10, 15, 12, 10, 11, 25, 2, 0]}, "mean_frequency_cm-1": 136, "mean_frequency_by_element_cm-1": {"Co": 173, "Pt": 124}, "debye_temperature_of_the_mean_frequency_K": 262, "widest_gap_cm-1": 0, "zero_point_energy_meV_per_atom": 25.4, "vibrational_free_energy_meV_per_atom": {"50 K": 25, "100 K": 20, "200 K": -2, "298 K": -36, "600 K": -183, "1000 K": -437}, "vibrational_entropy_J_per_K_mol_atoms": {"50 K": 4.1, "100 K": 13.7, "200 K": 28.1, "298 K": 37.5, "600 K": 54.6, "1000 K": 67.2}, "isochoric_heat_capacity_J_per_K_mol_atoms": {"50 K": 9.0, "100 K": 18.1, "200 K": 22.9, "298 K": 24.0, "600 K": 24.7, "1000 K": 24.9}, "isochoric_specific_heat_at_298_K_J_per_g_K": 0.149, "mean_on_site_force_constant_N_per_m": {"Co": 107, "Pt": 199}, "rms_displacement_along_one_axis_at_298_K_Å": {"Co": 0.072, "Pt": 0.063}, "rms_displacement_along_one_axis_at_0_K_Å": {"Co": 0.042, "Pt": 0.028}}, "ground_state": {"method": "r²SCAN", "program": "dft", "energy_above_hull_meV_per_atom": 0, "magnetic_order": "ferromagnetic"}, "notes_on_the_results": {"notes": ["The zone's boundary is listed only where a wave doubles the cell. The softest mode there has 100% of its kinetic energy on Pt. Pt moves furthest.", "The spectrum has no gap wider than 6 cm⁻¹.", "The forces are those of its calculated ferromagnetic order at 0 K.", "The remaining notes are on the crystal's structure and ground state.", "Learned potentials relaxed some other structures of this formula and put them higher, and DFT didn't calculate them, so one may still be lower."]}, "run_times": {"this_property": ["r²SCAN single point (4 atoms, 3,456 k-points, spin-polarised): 34 s on 4 vCPUs (AMD EPYC).", "r²SCAN single point, 6 runs (spin-polarised): from 3.9 min (4 atoms, 3,456 k-points) to 11 min (8 atoms, 1,728 k-points) on 16 vCPUs, summing to 38 min.", "phonopy, phonon spectrum and thermal properties from given force constants (4 atoms): 2 s on 4 vCPUs (AMD EPYC).", "phonopy, phonon density of states from given force constants (4 atoms): 1 s on 4 vCPUs (AMD EPYC).", "phonopy, phonon dispersion from given force constants (4 atoms): 1 s on 4 vCPUs (AMD EPYC).", "Together these used 10 vCPU-hours."]}}